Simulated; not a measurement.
{"formula": "Zr3Ni12Al", "space_group": "P4/mmm", "property": "relaxed structure and formation energy", "method": {"name": "r²SCAN", "program": "dft", "known_error": "On magnetic metals in our tests, it missed measured formation enthalpies by 0.08 eV per atom and volumes by 2% on average. Its competing phases and elements may have used any of our builds. Put on one zero, their energies agreed within 0.13 meV per atom in nine of ten, but about one magnetic run in fifty ended in another state."}, "notes": ["A learned potential took the relaxation's first steps, and DFT finished it. No distortion of lower symmetry was looked for, except any that an order of spins or orbitals brings, so the crystal may be unstable against one.", "The hull is built from a list of measured and predicted phases of these elements, in the same method. Most of those were relaxed by a learned potential and then loosely by DFT, which in a few left the potential's cell as it was.", "In our tests the cohesive energies of 22 transition metals missed by 0.4 eV per atom on average, and a compound carries its elements' errors in proportion.", "The states at the Fermi level are averaged over about 0.1 eV.", "A label such as Zr1 counts that element's sites, in the structure's order.", "The formation energy is relative to ω-Zr (lower in r²SCAN than its usual form), ferromagnetic fcc Ni and fcc Al.", "Our list of phases has no other structure of this formula, so none was compared."], "caution": "Some of these results are doubtful; see the notes after them.", "values": {"formation_energy_eV_per_atom": -0.417, "energy_above_hull_meV_per_atom": 20, "cohesive_energy_eV_per_atom": 5.2, "band_gap_eV": 0.0, "states_at_fermi_level_per_eV_per_atom": 0.31, "unenhanced_sommerfeld_coefficient_mJ_per_K2_per_mol_of_atoms": 0.72, "density_g_per_cm3": 8.46, "volume_Å3_per_atom": 12.34, "magnetic_order": "ferromagnetic", "kind_of_order_is_decided_in_this_method": false, "net_moment_μB_per_formula_unit": 0.23, "dimensions_of_bonding": 3, "is_polar": false, "nearest_neighbours_Å": {"Ni–Al": 2.48, "Ni–Ni": 2.48, "Zr–Ni": 2.6}, "neighbours": {"Zr1 and Zr2": "12 Ni at 2.60 to 2.65 Å [cuboctahedron]", "Ni1 and Ni3": "4 Zr at 2.61 Å and 8 Ni at 2.62 to 2.64 Å [cuboctahedron]", "Ni2": "8 Ni at 2.48 Å and 4 Al at 2.61 Å [cuboctahedron]", "Ni4": "8 Ni (4 at 2.61 and 4 at 2.62 Å) and 4 Zr (2 at 2.62 and 2 at 2.65 Å) [cuboctahedron]", "Ni5": "8 Ni (2 at 2.48, 4 at 2.61 and 2 at 2.64 Å), 2 Al at 2.48 Å and 2 Zr at 2.60 Å [cuboctahedron]", "Al": "12 Ni (8 at 2.48 and 4 at 2.61 Å) [cuboctahedron]"}, "shortest_distances_of_other_pairs_Å": {"Zr–Al": 3.49, "Zr–Zr": 3.69, "Al–Al": 3.69}, "lowest_mixture_of_other_formulas": [{"formula": "ZrNi3", "space_group": "P6_3/mmc", "share_of_atoms": 0.75, "formation_energy_eV_per_atom": -0.441, "structure_is_from": "the Materials Project"}, {"formula": "Ni3Al", "space_group": "Pm-3m", "share_of_atoms": 0.25, "formation_energy_eV_per_atom": -0.424, "structure_is_from": "the Materials Project"}], "energy_above_that_mixture_meV_per_atom": 20}, "structure": {"cell": {"a": 3.689, "c": 14.5}, "sites": [["Zr", "1a", 0, 0, 0], ["Zr", "2g", 0, 0, 0.2595], ["Ni", "1c", 0.5, 0.5, 0], ["Ni", "1d", 0.5, 0.5, 0.5], ["Ni", "2h", 0.5, 0.5, 0.2562], ["Ni", "4i", 0, 0.5, 0.1284], ["Ni", "4i", 0, 0.5, 0.3861], ["Al", "1b", 0, 0, 0.5]], "relaxed_in": "r²SCAN", "before_relaxation": {"source": "a calculated one from the Alexandria database", "space_group": "P4/mmm", "cell": {"a": 3.726, "c": 14.717}, "sites": [["Zr", "1a", 0, 0, 0], ["Zr", "2g", 0, 0, 0.2593], ["Ni", "1c", 0.5, 0.5, 0], ["Ni", "1d", 0.5, 0.5, 0.5], ["Ni", "2h", 0.5, 0.5, 0.2555], ["Ni", "4i", 0, 0.5, 0.1281], ["Ni", "4i", 0, 0.5, 0.3856], ["Al", "1b", 0, 0, 0.5]]}}, "notes_on_the_results": {"notes": ["The relaxed crystal is itself among the listed phases, one from Alexandria.", "The magnetic order is undecided, since the lowest states are too close to rank with confidence. DFT often gives a metal weak moments that the real one lacks, so this one's may not be real."]}, "run_times": {"relaxation_and_ground_state": ["The learned potential PET-OMat, first guess at the structure, which DFT may not use (16 atoms): 10 s on 4 vCPUs (AMD EPYC).", "r²SCAN single point, 5 runs (16 atoms): from 10 s (196 k-points, light settings) to 33 s (196 k-points, spin-polarised, light settings) on 4 vCPUs (Intel Xeon), summing to 1.9 min.", "r²SCAN single point, 8 runs: from 17 s (16 atoms, 256 k-points, spin-polarised, light settings) to 64 s (32 atoms, 128 k-points, spin-polarised, light settings) on 16 vCPUs (Intel Xeon), summing to 5.1 min.", "r²SCAN relaxation (16 atoms, 196 k-points, spin-polarised, 5 steps): 38 s on 16 vCPUs (Intel Xeon).", "r²SCAN single point with band energies (16 atoms, 1,176 k-points, bands at 123 k-points, spin-polarised): 78 s on 16 vCPUs (Intel Xeon).", "Together these used 2.0 vCPU-hours."]}}